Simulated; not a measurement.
{"formula": "Rb2ZrF6", "space_group": "P-3m1", "property": "relaxed structure and ground state", "method": {"name": "PBE", "program": "dft", "in_general": "The crystal is relaxed with density functional theory in a plane-wave PAW code, using PBE, a GGA functional, with spin. DFT starts from a learned potential's guess (PET-MAD or PET-OMat) where that lies near the starting structure, and from the starting structure too where the guess goes far. A few collinear magnetic orders are tried wherever a moment survives, and the relaxation keeps the starting symmetry unless such an order lowers it. All this is at 0 K, for perfectly ordered crystals, without zero-point energy, spin–orbit coupling, a Hubbard U or long-range dispersion forces."}, "values": {"volume_Å3_per_atom": 18.67, "density_g_per_cm3": 3.72, "formation_energy_eV_per_atom": -3.405, "band_gap_eV": 6.91, "least_direct_gap_eV": 6.93, "magnetic_order": "none"}, "structure": {"cell": {"a": 6.26, "c": 4.953}, "sites": [["Rb", "2d", "1/3", "2/3", 0.3134], ["Zr", "1a", 0, 0, 0], ["F", "6i", 0.1563, 0.8437, 0.7745]], "relaxed_in": "PBE", "starting_structure": "a measured one from the Crystallography Open Database", "before_relaxation": {"space_group": "P-3m1", "cell": {"a": 6.16, "c": 4.82}, "sites": [["Rb", "2d", "1/3", "2/3", 0.309], ["Zr", "1a", 0, 0, 0], ["F", "6i", 0.167, 0.833, 0.794]]}}, "measured": ["Measured at an unlisted temperature: a = 6.160 Å and c = 4.820 Å (Bode and Teufer, Zeitschrift für anorganische und allgemeine Chemie 283, 18, 1956; COD 1534286). The relaxed volume is 6.1% larger. In the measured cell, the relaxed fractional coordinates put every atom within 0.15 Å of its measured place."], "notes_on_the_results": {"notes": ["Relaxed Rb₂ZrF₆: space group P-3m1, 9 atoms in the primitive cell, 18.67 Å³ per atom, 3.72 g/cm³", "Neighbours: Rb has 12 F (3 at 2.98, 6 at 3.16 and 3 at 3.29 Å) [RbF₁₂ anticuboctahedron]. Zr has 6 F at 2.03 Å [ZrF₆ octahedron]. F has 1 Zr at 2.03 Å and 4 Rb (1 at 2.98, 2 at 3.16 and 1 at 3.29 Å). The shortest Rb–Zr distance is 3.93 Å.", "Formation energy: −3.405 eV per atom, from bcc Rb (space group Im-3m), hcp Zr (space group P6_3/mmc) and F₂ molecules.", "Magnetism: no moments survive from a start with parallel spins.", "Band gap (PBE): 6.91 eV, indirect, from a point near k = (0, 0.23, 0.32) to Γ. The least direct gap is 6.93 eV, at Γ. Here k is in the reciprocal axes of the conventional cell."]}, "run_times": {"this_calculation": ["PBE single point, 2 runs (9 atoms): 4 s (252 k-points) and 5 s (80 k-points, spin-polarised) on 4 vCPUs (Intel Xeon).", "PBE relaxation (9 atoms, 80 k-points, 9 steps): 9 s on 4 vCPUs (AMD EPYC).", "PBE single point with band energies, 2 runs (9 atoms, 80 k-points): 3 s (bands at 15 k-points) and 7 s (bands at 69 k-points) on 4 vCPUs (Intel Xeon).", "Together these used 1.9 vCPU-minutes."]}}